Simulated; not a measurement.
{"formula": "DyHIBr", "space_group": "R3m", "property": "band gap", "method": {"name": "HSE06, without phonons or spin–orbit coupling, but for the values that name the coupling", "program": "our DFT code"}, "notes": ["HSE06's band edges were sought on its k-mesh, at points where the ground state's bands lie at or near their edges, and where its own levels pointed to a narrower gap. So a place that symmetry doesn't fix is usually taken from those bands, and is only rough.", "Real 4f levels can lie within the gap, and absorb light below it.", "Coordinates of k are in the reciprocal axes of the conventional cell.", "The remaining notes are on the crystal's structure and ground state.", "Dy is calculated as trivalent, with its 4f electrons held in the core, so their moment and levels are left out. Its PAW file is pslibrary's, regenerated with an added f projector that was set by agreement with VASP.", "The ground state's values with spin–orbit coupling are our DFT code's without it, plus the changes that VASP finds in r²SCAN, since our DFT code can't add it with our PAW files that hold 4f electrons in the core."], "caution": "The crystal's structure or ground state is in some doubt; see the notes after the results.", "values": {"band_gap_eV": 4.08, "gap_type": "indirect", "valence_top_at": "near k = (0.03, 0.03, 1.5)", "conduction_bottom_at": "near k = (0.12, 0.12, 0)", "least_direct_gap_eV": 4.29, "least_direct_gap_at": "near k = (0.01, 0.03, 1.5)", "band_gap_with_spin_orbit_eV": 3.83, "least_direct_gap_with_spin_orbit_eV": 4.03}, "structure": {"cell": {"a": 3.889, "c": 22.067}, "sites": [["Dy", "3a", 0, 0, 0], ["H", "3a", 0, 0, 0.3347], ["I", "3a", 0, 0, 0.7634], ["Br", "3a", 0, 0, 0.5819]], "relaxed_in": "r²SCAN+rVV10", "starting_structure": "a calculated one from the Alexandria database"}, "ground_state": {"method": "r²SCAN+rVV10", "program": "our DFT code", "energy_above_hull_meV_per_atom": 7, "band_gap_eV": 3.57, "band_gap_with_spin_orbit_eV": 3.32, "magnetic_order_without_4f_moments": "none"}, "notes_on_the_results": {"notes": ["The gap with spin–orbit coupling is HSE06's, less the 0.25 eV that the coupling takes from the gap in VASP's r²SCAN on this structure. That is only an estimate, and may be too wide, since VASP's band edges weren't searched for. The least direct gap with it is estimated in the same way. The coupling can't be added in our DFT code, since our PAW files with 4f electrons in the core are only scalar-relativistic.", "The remaining notes are on the crystal's structure and ground state.", "The ground state's band edges weren't searched for again with spin–orbit coupling, so its gap with that may be too wide."], "on_the_method": {"known_error": "In our tests on ten ionic halides to which it gave 4 to 6 eV, HSE06 was 1.1 to 2.6 eV narrower than the measured band gap."}}, "run_times": {"this_property": ["Our DFT code, HSE06 single point with band energies (4 atoms, 50 k-points, bands at 4 k-points): 21 s on 16 vCPUs (Intel Xeon)."]}}